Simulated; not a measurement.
{"formula": "K2AsH", "space_group": "Cmcm", "property": "electric field gradients and quadrupole couplings", "method": {"name": "r²SCAN+rVV10", "program": "dft", "known_error": "In our tests on 74 crystals, 83 quadrupole couplings of various elements lay typically 10% from the measured ones, and within 25% four times in five, though small ones can be far off."}, "notes": ["The gradients are for atoms at rest. Vzz is the tensor's principal value of largest size. A coupling is the size of eQVzz/h, for the isotope's tabulated quadrupole moment Q (Stone, IAEA, INDC(NDS)-0833, 2021).", "Our tests had no ²H.", "The remaining notes are on the crystal's structure and ground state.", "The gap in r²SCAN+rVV10 is typically 20 to 30% too narrow, by our tests."], "values": {"sites": {"K": {"Vzz_1e21_V_per_m2": -0.34, "asymmetry": 0.41, "isotope": "39K", "quadrupole_coupling_size_MHz": 0.498, "highest_NQR_line_MHz": 0.256}, "As": {"Vzz_1e21_V_per_m2": 28.7, "asymmetry": 0.0, "Vzz_axis": "along b (towards a neighbouring H)", "isotope": "75As", "quadrupole_coupling_size_MHz": 216, "highest_NQR_line_MHz": 108}, "H": {"Vzz_1e21_V_per_m2": 1.4, "asymmetry": 0.0, "isotope": "2H", "quadrupole_coupling_size_MHz": 0.096, "highest_NQR_line_MHz": 0.072}}}, "structure": {"cell": {"a": 8.081, "b": 7.527, "c": 8.075}, "sites": [["K", "8e", 0.2485, 0, 0], ["As", "4c", 0, 0.255, 0.25], ["H", "4c", 0, 0.0501, 0.25]], "relaxed_in": "r²SCAN+rVV10", "starting_structure": "a calculated one from the Alexandria database"}, "ground_state": {"method": "r²SCAN+rVV10", "program": "dft", "energy_above_hull_meV_per_atom": 0, "magnetic_order": "none"}, "notes_on_the_results": {"notes": ["By Löwdin's projections, As's p orbital along the axis of Vzz holds 1.00 electrons, and the two across it 1.73 each on average. These counts move charge from anions to cations, so they compare only between sites with like neighbours, and to about 0.03 electron. In our tests such counts followed large changes of a gradient, but not always those of about 10%."]}, "run_times": {"this_property": ["r²SCAN+rVV10 single point with electric field gradients (8 atoms, 150 k-points): 16 s on 4 vCPUs (Intel Xeon).", "r²SCAN+rVV10 single point (8 atoms, 150 k-points): 20 s on 4 vCPUs (Intel Xeon).", "Together these used 2.4 vCPU-minutes."]}}